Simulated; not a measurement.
{"formula": "Cs3NaNp2Te6", "space_group": "C2/m", "property": "effective masses", "method": {"name": "r²SCAN+rVV10 without spin–orbit coupling or phonons, as the bare bands' conductivity masses, averaged over each edge's carriers at 300 K", "program": "The DFT code and BoltzTraP2 26.3.1"}, "notes": ["A carrier's mass is the harmonic mean over directions.", "The distance to the next band is the least at one k-point, among the states within 0.1 eV of the edge.", "The masses are averaged over magnetic domains.", "The moments are held in their order, which a real crystal may have lost at 300 K. Another order, even of nearly the same energy, can halve or double a heavy mass.", "Values are capped at 50 mₑ. A heavier mass is only rough, and the interpolation's noise can make it far too light.", "In reality an actinide's 5f bands are much changed by spin–orbit coupling and by correlation, which are left out, so the figures for any edge that is made of them are only a rough guide.", "The remaining notes are on the crystal's structure and ground state.", "A partly filled 5f shell has several states in r²SCAN, and a calculation can end in one that is up to 0.1 eV per atom above the lowest, with another gap and another ranking of the magnetic orders.", "The ground state's moments on neptunium are the spins alone, without the orbital moments that spin–orbit coupling brings. The real moments on neptunium, and their order, may be quite different, or they may vanish.", "With moments on an open 5f shell, the gap in r²SCAN+rVV10 was typically one to two thirds of HSE06's in our tests, both without spin–orbit coupling, which may narrow them.", "With spin–orbit coupling a gap in r²SCAN+rVV10 is usually too narrow, so it needn't be nearer the real one than the gap without.", "r²SCAN+rVV10 can choose the wrong magnetic order, or give one to a crystal that really has none."], "caution": "Some of these results are doubtful; see the notes after them.", "structure": {"cell": {"a": 7.955, "b": 13.758, "c": 9.175, "beta": 106.55}, "sites": [["Cs", "2a", 0, 0, 0], ["Cs", "4g", 0, 0.3451, 0], ["Na", "2d", 0, 0.5, 0.5], ["Np", "4h", 0, 0.1679, 0.5], ["Te", "4i", 0.2092, 0, 0.6863], ["Te", "8j", 0.2424, 0.3222, 0.6942]], "relaxed_in": "r²SCAN+rVV10", "starting_structure": "a calculated one from the Alexandria database"}, "values": {"electron_mass_mₑ": "over 50", "electron_masses_by_direction_mₑ": {"along b": "over 50", "along a": "over 50", "normal to the ab plane": "over 50"}, "electron_density_of_states_mass_mₑ": 14, "effective_density_of_conduction_states_at_300_K_per_cm3": 1.3e+21, "distance_to_the_next_conduction_band_of_its_spin_eV": 0.03, "hole_mass_mₑ": 7.8, "hole_masses_by_direction_mₑ": {"at 18° from c": 6.3, "along b": 6.8, "at 18° from the normal to the bc plane": 12}, "hole_density_of_states_mass_mₑ": 6.1, "effective_density_of_valence_states_at_300_K_per_cm3": 3.8e+20, "distance_to_the_next_valence_band_of_its_spin_eV": 0.0}, "ground_state": {"method": "r²SCAN+rVV10", "program": "dft", "energy_above_hull_meV_per_atom": 35, "magnetic_order": "antiferromagnetic"}, "notes_on_the_results": {"notes": ["Electrons: 55 mₑ along b, 56 along a and 940 normal to the ab plane, with a harmonic mean of 81. Their density-of-states mass, with all bands and valleys, is 14.0 mₑ. At the edge's own wavevector, the next band of its spin lies 0.12 eV higher. Among the states within 0.1 eV of the edge, that vertical distance falls to about 0.03 eV.", "The gap of these bands, 0.94 eV, is well under HSE06's, 1.66, so their edges may be other states than the real ones, or have other shapes.", "The magnetic cell is twice as large as the crystal's primitive cell. That folds the bands, so the next band can be the same one, brought from another wavevector.", "The remaining notes are on the crystal's structure and ground state.", "The ground state's band edges weren't searched for again with spin–orbit coupling, so its gap with that may be too wide."], "on_the_method": {"known_error": "We have no test on magnets or on bands as narrow as its electrons' and holes', whose masses depend strongly on the functional, and whose real carriers often hop as small polarons."}}, "run_times": {"this_property": ["r²SCAN+rVV10 single point with band energies, 6 runs (24 atoms, 48 k-points, spin-polarised): from 21 min (bands at 1 k-point) to 48 min (bands at 320 k-points) on 16 vCPUs (Intel Xeon), summing to 3.0 h.", "BoltzTraP2, band interpolation and Boltzmann transport (24 atoms, 34 bands, 274 irreducible k-points): 5 s on 4 vCPUs (AMD EPYC).", "Together these used 49 vCPU-hours."]}}